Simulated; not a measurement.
{"title": "GaCl₃ leaving (*Cl)(*SbH)GaCl₂, on bare GaSb(110) (after 3 HCl)", "sort": "desorption of a product", "process": "chemical etching, by neutral molecules or atoms in a vacuum, with no ions, light or solvent", "equation": "(*Cl)(*SbH)GaCl₂ → the surface without it + GaCl₃(g)", "notation": "A star marks an atom that is bound to the rest of the solid, a dot a dangling bond, and (g) one molecule or atom in the gas.", "surface": "bare GaSb(110). The surface had already been through *Ga + *Sb + HCl(g) → *Ga–Cl + *Sb–H. Then came *GaCl + *Sb + HCl(g) → *GaCl–Cl + *Sb–H. Then came *GaCl₂ + *Sb + HCl(g) → *GaCl₂–Cl + *Sb–H. Each earlier step gave the lowest such product that a search found, whatever its barrier. A freer search of one of those steps ended with another bond broken, and the search for this step didn't start from that form, whatever its energy.", "series": [{"series": "A surface atom desorbs with its end groups (the earlier steps: 3 × HCl on one cation; what leaves with it: Cl₃)", "what_changes": "the surface and its site", "here": "bare GaSb(110); Ga"}, {"series": "A surface atom desorbs with its end groups (the surface: bare GaSb(110); the earlier steps: 3 × HX on one Ga; what leaves with it: X₃; the atom: Ga)", "what_changes": "the halogen X", "here": "Cl"}], "method": {"slab": "The slab was cut from the bulk crystal, with 5 atomic layers and a bare, relaxed back. The lowest 2 are held. For this record DFT relaxed all but the 24 held atoms of the slab's 66 (Ga₃₀Sb₃₀H₃Cl₃), in a periodic cell of 12.95 by 12.21 Å at 90° (1.58 nm²) that is 25 Å high.", "dft": "Plane-wave PAW DFT, with a cutoff of 510 eV (around which the plane waves fade out), a 2×2 mesh of k-points shifted from Γ by 0.5 and 0.5 of a step, Gaussian smearing of 0.01 eV and a dipole correction. Each gas is one molecule in a box, at the same cutoff. Structures were converged on r²SCAN+rVV10's own forces, to 0.03 eV/Å unless a doubt says otherwise, by our optimiser, in which a learned potential only chooses the next point. Each energy is then a single point with a search for lower electronic states, magnetic ones included. The values in HSE06-D3(BJ), rev-vdW-DF2, RPBE and ωB97M-V are such single points on r²SCAN+rVV10's structures, and not those methods' own minima or saddles. RPBE has no dispersion term, so can put a state that dispersion binds, as it does a large adsorbed molecule, far too high.", "search": "Paths were searched with the potential PET-MAD (PET-MAD-S 1.6, learned from r²SCAN without spin), with D3(BJ) added. From 1 choice of reacting atoms it relaxed 80 poses with the bonds half made, tried to climb from 1 of them to saddles, and drove the bonds from 10 other starts, and found 10 paths, repeats included. One of the lowest paths was then tried in DFT. A lower path, or another reaction altogether, may exist. Beside those counts, a second search from 21 new starts, with another learned potential, offered DFT no further path. The lowest product was also sought by a second search, from new starts.", "zero_point_terms": "They are harmonic, from the vibrations of 10 atoms at and around the reacting bonds, with all the others held.", "warnings": "The optimiser's points go through the program's interface for dynamics, which can warn of a trajectory's energy whenever the search jumps to an unrelated structure. A real change of electronic state at a given structure shows against its single point, and is then listed as a doubt."}, "known_errors": ["This sort of step hasn't been checked against measurements. Where 17 saddles from the same search were set against experiments, mostly for small molecules on silicon and metals, r²SCAN+rVV10's energy from the gas was off by 0.38 eV on average (70% of their mean size), and too low in 16.", "In a random 44 steps with a whole barrier, a harder search from another seed moved that by a mean 0.04 eV (3%), and lowered no highest saddle by over 0.05 eV, but in two it found only a barrier 0.3 or 0.5 eV (5 or 48%) higher. Of eight with a partial or stray path, it lowered one by 1.05 eV (75% of those barriers' mean). Of 11 with no barrier, it gave a saddle in one. ", "Energies are electronic ones, extrapolated to no smearing, with no zero-point, thermal or entropy terms and no spin–orbit coupling. They hold for this slab and coverage, and the slab's size wasn't varied for this case.", "A surface that earlier steps prepared may not be in its lowest form. "], "reacting_bonds": {"mechanism_searched": "The reacting Ga atom and its Cl₃ are drawn away from every atom that holds them. They may rest on others before they desorb.", "site_and_mechanism": "directly", "bonds_to_break": ["Ga49–Sb59", "Cl65–Ga53"]}, "outcome": "No saddle was found. The atoms were dragged into the product's bonding, and fell out of it when they were let go. So as far as it was followed, the step needs only the rise to the products apart. The rest of the way to the gas wasn't calculated.", "values": [{"quantity": "rise with no saddle", "definition": "The energy of the products apart less that of the surface before the step. r²SCAN+rVV10 found no saddle on the way. The other methods didn't test for one.", "eV": {"r²SCAN+rVV10": 1.43, "HSE06-D3(BJ)": 1.66, "rev-vdW-DF2": 1.25, "RPBE": 0.4, "ωB97M-V": 1.45}, "agreement": "The slab's 4 methods with dispersion span 0.41 eV, or 29% of r²SCAN+rVV10's value.", "zero_point_term_to_add_eV": {"r²SCAN+rVV10": -0.03}}, {"quantity": "reaction energy", "definition": "The energy of the products apart less that of the surface before the step. It's negative where the step releases energy. The surface after is the lowest of 2 relaxed forms.", "eV": {"r²SCAN+rVV10": 1.43, "HSE06-D3(BJ)": 1.66, "rev-vdW-DF2": 1.25, "RPBE": 0.4, "ωB97M-V": 1.45}, "agreement": "The slab's 4 methods with dispersion agree on the sign, and span 0.41 eV, or 29% of r²SCAN+rVV10's value. RPBE, without dispersion, has the same sign as r²SCAN+rVV10.", "zero_point_term_to_add_eV": {"r²SCAN+rVV10": -0.03}}], "notes": ["A separate search over sites and conformers found no product of this equation alone that lies more than 0.05 eV below this path's."], "states": {"about": "All of these are r²SCAN+rVV10's, unless a key names another method. An atom's number is its place in the cell, and a bonded neighbour is any atom within about 1.3 times the sum of the covalent radii, which at a saddle can be a mere contact. Energies count from the surface before the step, with any arriving gas far away. Stiff vibrations are the harmonic ones above 1300 cm⁻¹, of the atoms around the reacting bonds alone. A slab's gap and edges are those of the whole thin slab at its k-points, surface states and underside included, so they aren't the material's own. Those points omit Γ, so they can overstate even the slab's gap, and serve only to compare states. Where a molecule has no bound empty level, its LUMO is a state of its box. The dipole is the whole cell's, and is positive where its positive end is on top.", "in_order": [{"state": "the surface before the step", "is": "a minimum", "energy_eV": 0.0, "lengths_Å": {"Ga49–Sb59": 2.64, "Cl65–Ga53": 2.45}, "stiff_vibrations_per_cm": [1920], "bonded_neighbours_Å": {"Ga49": "Cl63 2.14, Cl61 2.16, Cl65 2.37, Sb59 2.64", "Ga53": "Cl65 2.45, Sb57 2.61, Sb47 2.62, Sb59 2.65", "Sb59": "H64 1.71, Ga49 2.64, Ga53 2.65, Ga38 2.68", "Cl65": "Ga49 2.37, Ga53 2.45"}, "bader_charges_e": {"Ga49": 1.35, "Ga53": 0.53, "Sb59": 0.03, "Cl65": -0.62}, "gap_eV": {"r²SCAN+rVV10": 1.32, "HSE06-D3(BJ)": 1.66}, "band_edges_from_the_vacuum_eV": {"r²SCAN+rVV10": {"highest_filled": -5.62, "lowest_empty": -4.3}, "HSE06-D3(BJ)": {"highest_filled": -5.76, "lowest_empty": -4.1}}, "dipole_e_Å": -0.41}, {"state": "the path's start", "is": "a minimum", "energy_eV": 0.0, "lengths_Å": {"Ga49–Sb59": 2.64, "Cl65–Ga53": 2.45}}, {"state": "the path's end", "is": "no minimum, but the point to which the atoms were dragged", "energy_eV": 1.11, "lengths_Å": {"Ga49–Sb59": 4.3, "Cl65–Ga53": 4.34}}, {"state": "the surface after the step", "is": "a minimum", "stiff_vibrations_per_cm": [1843], "bonded_neighbours_Å": {"Ga53": "Sb57 2.60, Sb59 2.61, Sb47 2.62", "Sb59": "H64 1.73, Ga53 2.61, Ga38 2.66"}, "bader_charges_e": {"Ga53": 0.31, "Sb59": 0.15}, "gap_eV": {"r²SCAN+rVV10": 1.31, "HSE06-D3(BJ)": 1.64}, "band_edges_from_the_vacuum_eV": {"r²SCAN+rVV10": {"highest_filled": -4.95, "lowest_empty": -3.64}, "HSE06-D3(BJ)": {"highest_filled": -5.07, "lowest_empty": -3.42}}, "dipole_e_Å": 0.17}, {"state": "the leaving gas", "is": "a molecule of GaCl₃", "bonded_neighbours_Å": {"Ga49": "Cl63 2.10, Cl65 2.10, Cl61 2.10", "Cl65": "Ga49 2.10"}, "bader_charges_e": {"Ga49": 1.61, "Cl65": -0.54}, "homo_lumo_gap_eV": {"r²SCAN+rVV10": 5.66, "HSE06-D3(BJ)": 6.6}}]}, "structures": {"about": "Positions in Å of the reacting groups and the atoms that hold them, with the vacuum along +z. The minima and saddles are r²SCAN+rVV10's. The slab is periodic in its plane, so two bonded atoms may be printed a cell apart.", "the path's start": "Ga38 2.26 6.14 12.61; Sb47 -0.03 1.49 12.73; Ga49 2.59 3.04 16.83; Ga53 -0.19 3.26 14.66; Sb57 -2.24 4.77 15.25; Sb59 2.02 4.70 14.86; Cl61 4.05 1.46 16.74; Cl63 2.56 4.10 18.69; H64 1.38 5.92 15.87; Cl65 0.50 1.97 16.62", "the surface after the step": "Ga38 15.11 5.97 12.81; Sb47 12.95 1.50 12.75; Ga53 12.91 3.52 14.41; Sb57 10.79 4.80 15.19; Sb59 15.21 4.57 15.07; H64 14.36 5.86 15.85"}, "run_times": ["search for the lowest product with the learned potential PET-MAD and D3(BJ), 6 runs (62 to 66 atoms): 59 to 220 s each on 16 vCPUs (AMD EPYC, Intel Xeon).", "r²SCAN+rVV10 relaxation, with the learned potential PET-MAD choosing the steps, 13 runs (60 to 66 atoms): 44 to 176 s each on 16 vCPUs (AMD EPYC, Intel Xeon).", "r²SCAN+rVV10 single point, with a search for lower electronic states, 16 runs (60 to 66 atoms): 93 to 426 s each on 16 vCPUs (AMD EPYC, Intel Xeon).", "r²SCAN+rVV10 relaxation of a molecule in the DFT code, with the learned potential PET-MAD choosing the steps, 3 runs (2 to 4 atoms): 11 to 54 s each on 8 vCPUs (AMD EPYC, Intel Xeon, Intel Xeon 6975P-C).", "r²SCAN+rVV10 single point of a molecule in the DFT code, with a search for lower electronic states, 3 runs (2 to 4 atoms): 14 to 53 s each on 8 vCPUs (AMD EPYC, Intel Xeon).", "relaxations with the learned potential PET-MAD and D3(BJ) (66 atoms): 80 s on 8 vCPUs (AMD EPYC).", "search for the step's paths with the learned potential PET-MAD and D3(BJ) (66 atoms): 213 s on 16 vCPUs (AMD EPYC).", "starts for a second search with the learned potential PET-MAD and D3(BJ) (66 atoms): 118 s on 8 vCPUs (AMD EPYC).", "searches for saddles and their ends with a learned potential, and not DFT (66 atoms): 4 s on one shared H100.", "r²SCAN+rVV10 search for saddles and their ends in the DFT code, with the learned potential PET-MAD choosing the steps (66 atoms): 784 s on 16 vCPUs (AMD EPYC).", "first guesses at the step's saddles with the learned potential PET-MAD and D3(BJ) (66 atoms): 127 s on 16 vCPUs (AMD EPYC).", "relaxations with a learned potential, and not DFT (62 atoms): 4 s on one shared H100.", "checks of the proposed structures with the learned potential PET-MAD and D3(BJ) (66 atoms): 38 s on 8 vCPUs (AMD EPYC).", "rev-vdW-DF2 single point of a molecule in the DFT code, with a search for lower electronic states (4 atoms): 27 s on 8 vCPUs (Intel Xeon).", "RPBE single point of a molecule in the DFT code, with a search for lower electronic states (4 atoms): 18 s on 8 vCPUs (Intel Xeon).", "HSE06-D3(BJ) single point of a molecule in the DFT code, with a search for lower electronic states (4 atoms): 35 s on 8 vCPUs (Intel Xeon).", "ωB97M-V single point of a molecule in the DFT code, with a search for lower electronic states (4 atoms): 52 s on 8 vCPUs (AMD EPYC 9755).", "rev-vdW-DF2 single point, with a search for lower electronic states, 2 runs (62 to 66 atoms): 80 to 133 s each on 16 vCPUs (AMD EPYC, AMD EPYC 9755).", "RPBE single point, with a search for lower electronic states, 2 runs (62 to 66 atoms): 77 to 112 s each on 16 vCPUs (AMD EPYC, Intel Xeon 6975P-C).", "HSE06-D3(BJ) single point, with a search for lower electronic states, 2 runs (62 to 66 atoms): 24 to 28 s each on one H100.", "ωB97M-V single point, with a search for lower electronic states, 2 runs (62 to 66 atoms): 68 to 69 s each on one H100.", "r²SCAN+rVV10 force constants by finite differences in the DFT code, 2 runs (62 to 66 atoms): 464 to 870 s each on 16 vCPUs (AMD EPYC).", "r²SCAN+rVV10 force constants by finite differences in the DFT code (4 atoms): 83 s on 8 vCPUs (AMD EPYC 9755)."]}